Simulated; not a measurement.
{"formula": "Rb4U3NbO12", "space_group": "Im-3m", "property": "altermagnetism and spin splitting", "method": {"name": "r²SCAN+U (U = 1 eV on uranium)", "program": "dft", "known_error": "Its classing of a given order agreed with a second analysis for all 137 antiferromagnets in our tests, so it is as sure as the calculated order and structure."}, "notes": ["In the calculated order, spins are opposed in all of the U–U pairs at 4.26 Å and in none at 6.03 Å. The real crystal's pattern can be another.", "The values leave out spin–orbit coupling.", "The remaining notes are on the crystal's structure and ground state.", "The moments on uranium are the spins alone, without the orbital moment, which opposes the spin and is usually as large or larger. The real moments on uranium, and their order, may be quite different, or they may vanish.", "In our tests on UO₂, CeO₂ and CeF₃, the gap in r²SCAN+U was about 1 to 3 eV too narrow (against the measured gaps in Chen and Kaltsoyannis, J. Phys. Chem. C 126, 11426, 2022; Lukens et al., Chemical Science, 2023; and Itoh et al., Journal of Luminescence, 2009).", "With spin–orbit coupling a gap in r²SCAN+U is usually too narrow, so it needn't be nearer the real one than the gap without.", "r²SCAN+U can choose the wrong magnetic order, or give one to a crystal that really has none."], "caution": "The crystal's structure or ground state is in some doubt; see the notes after the results.", "values": {"is_altermagnet": false, "largest_spin_moment_within_a_sphere_μB": 0.92}, "structure": {"cell": {"a": 8.527}, "sites": [["Rb", "8c", 0.25, 0.25, 0.25], ["U", "6b", 0, 0.5, 0.5], ["Nb", "2a", 0, 0, 0], ["O", "12d", 0.25, 0, 0.5], ["O", "12e", 0.2389, 0, 0]], "relaxed_in": "r²SCAN+U (U = 1 eV on uranium)", "starting_structure": "a calculated one from the Alexandria database"}, "ground_state": {"method": "r²SCAN+U", "program": "dft", "energy_above_hull_meV_per_atom": 27, "magnetic_order": "antiferromagnetic"}, "notes_on_the_results": {"notes": ["It isn't an altermagnet, since a translation takes one spin's atoms to the other's, which makes the two spins' bands the same at every k-point. None of the orders that were searched is one.", "The remaining notes are on the crystal's structure and ground state.", "The ground state's band edges weren't searched for again with spin–orbit coupling, so its gap with that may be too wide."]}}